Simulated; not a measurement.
{"formula": "TiFePtGa", "space_group": "F-43m", "property": "Bader charges", "method": {"name": "r²SCAN, with Bader's analysis of the density", "program": "our DFT code", "known_error": "In our tests on over 100 crystals, our DFT code's and VASP's mean charges of an element differed by 0.01 e in the median, and by about 0.3 e at most, in perchlorates, where our DFT code's match a calculation with all the electrons."}, "notes": ["A Bader charge is not an oxidation state: in a salt it's usually smaller, and in an alloy it also counts how the atoms share the space.", "Our own script averages the atoms' charges, and gives any maximum of the density on a bond between two like atoms of a non-metal or metalloid to those atoms.", "Electrons between the atoms, as in an electride, count as an atom's unless the density has a maximum there.", "The values leave out spin–orbit coupling.", "The remaining notes are on the crystal's structure and ground state.", "r²SCAN puts the magnetic metals Cr, Fe and Co too low in energy beside many of their compounds, so one that has been made can seem unstable, most of all where that element is among its competing phases.", "r²SCAN can give a metal moments that are too large, or that the real one lacks, and can choose the wrong order."], "caution": "The crystal's structure or ground state is in some doubt; see the notes after the results.", "structure": {"cell": {"a": 6.073}, "sites": [["Ti", "4a", 0, 0, 0], ["Fe", "4c", 0.25, 0.25, 0.25], ["Pt", "4d", 0.75, 0.75, 0.75], ["Ga", "4b", 0.5, 0.5, 0.5]], "relaxed_in": "r²SCAN", "starting_structure": "a calculated one from the Open Quantum Materials Database"}, "values": {"mean_charges_e": {"Ti": 1.45, "Fe": -0.12, "Pt": -1.62, "Ga": 0.29}, "mean_basin_volumes_Å3": {"Ti": 9.3, "Fe": 13.1, "Pt": 21.1, "Ga": 12.5}}, "ground_state": {"method": "r²SCAN", "program": "our DFT code", "energy_above_hull_meV_per_atom": 61, "magnetic_order": "antiferromagnetic"}, "notes_on_the_results": {"notes": ["The remaining notes are on the crystal's structure and ground state.", "In its magnetic order, a distortion strains the crystal by up to 0.5%, which is averaged out in the structure that is given."]}, "run_times": {"this_property": ["Our DFT code, r²SCAN single point with Bader charges (8 atoms, 768 k-points, spin-polarised): 2.1 min on 4 vCPUs (AMD EPYC)."]}}